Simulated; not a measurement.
{"formula": "Eu", "space_group": "Cmme", "property": "relaxed structure and ground state", "method": {"name": "r²SCANh", "program": "dft", "in_general": "The crystal is relaxed with density functional theory in a plane-wave PAW code, using r²SCANh, a hybrid of r²SCAN with a tenth of exact exchange, with spin. DFT starts from a learned potential's guess (PET-MAD or PET-OMat) where that lies near the starting structure, and from the starting structure too where the guess goes far. A few collinear magnetic orders are tried wherever a moment survives, and the relaxation keeps the starting symmetry unless such an order lowers it. All this is at 0 K, for perfectly ordered crystals, without zero-point energy, spin–orbit coupling, a Hubbard U or long-range dispersion forces. Here r²SCAN relaxes each crystal first and searches its magnetic orders. r²SCANh then relaxes it again on a coarser k-mesh, and its energy is corrected to the usual mesh by the change that r²SCAN shows between the two. That leaves an error of about 2 meV per atom in an insulator, and up to 20 in a metal. Where both functionals give a crystal no moments and a gap of over 0.15 eV, and r²SCAN shows that the coarser mesh displaces its structure, that is corrected in the same way."}, "notes": ["Eu's 4f electrons are in the valence. Functionals often place such levels poorly, and we haven't tested r²SCANh on them.", "r²SCANh began from r²SCAN's result, and ran on a coarser k-mesh. Its energy is corrected to the usual mesh by the change that r²SCAN shows between the two, which in a metal leaves it uncertain by 5 to 20 meV per atom."], "structure": {"cell": {"a": 4.679, "b": 6.283, "c": 6.27}, "sites": [["Eu", "4g", 0, 0.25, 0.2342]], "relaxed_in": "r²SCANh", "starting_structure": "a measured one from the Crystallography Open Database", "before_relaxation": {"space_group": "Im-3m", "cell": {"a": 4.551}, "sites": [["Eu", "2a", 0, 0, 0]]}}, "values": {"volume_Å3_per_atom": 46.09, "density_g_per_cm3": 5.48, "formation_energy_eV_per_atom": 0.0, "band_gap_eV": 0.0, "magnetic_order": "antiferromagnetic", "net_spin_moment_μB_per_formula_unit": 0.0, "largest_atomic_spin_moment_μB": 7.33}, "measured": ["Measured at 5 K, in space group Im-3m: a = 4.551 Å (Wyckoff, Crystal Structures, volume 1, 1963; COD 9008534). The relaxed volume is 2.2% smaller. The relaxed crystal is less symmetric than the measured one: its cell's shape differs by strains of up to 3.5%, and its atoms are displaced by up to 0.10 Å. The measured crystal has half as many atoms in its primitive cell."], "notes_on_the_results": {"notes": ["Relaxed Eu: space group Cmme, 2 atoms in the primitive cell, 46.09 Å³ per atom, 5.48 g/cm³", "The crystal began in space group Im-3m with 1 atom in the primitive cell, and lost some of that symmetry.", "Neighbours: Eu has 14 Eu at 3.76 to 4.68 Å.", "Formation energy: 0.000 eV per atom, from distorted bcc Eu (space group Cmme, antiferromagnetic in the lowest state that our search found in r²SCANh).", "Magnetism: antiferromagnetic, with no net moment. Spins are parallel out to 3.92 Å, and opposed in all of the Eu–Eu pairs at 4.07 Å and in none at 4.30 Å. The spins form (001) layers 2.9 to 3.3 Å apart, two up and two down. The moments within atomic spheres, whose radii are about 0.4 of each atom's shortest bond and so grow with it, are Eu ±7.33 μB. r²SCAN searched the magnetic orders from five collinear starts, and its best with opposed spins was then relaxed in r²SCANh, as were parallel spins. In r²SCANh it lies 70 meV per Eu below them, give or take 20 on these k-meshes. In r²SCAN itself, the best order with opposed spins lies 56 meV per Eu below parallel spins.", "r²SCAN had relaxed the crystal to 43.26 Å³ per atom.", "Band gap (r²SCANh): none, so it is a metal."]}, "run_times": {"this_calculation": ["The learned potential PET-OMat, first guess at the structure, which DFT may not use (1 atom): 11 s on 4 vCPUs (AMD EPYC).", "r²SCAN single point, 12 runs (spin-polarised): from 4 s (1 atom, 6×6×6 k-mesh) to 56 s (4 atoms, 432 k-points, light settings) on 4 vCPUs, summing to 4.2 min.", "r²SCAN single point (4 atoms, 1,176 k-points, spin-polarised): 21 s on 16 vCPUs (AMD EPYC).", "r²SCAN relaxation, 2 runs (1 atom, spin-polarised): 38 s (17×17×17 k-mesh, 4 steps) and 52 s (13×13×13 k-mesh, 7 steps) on 4 vCPUs (Intel Xeon).", "r²SCAN relaxation, 5 runs (spin-polarised): from 15 s (2 atoms, 960 k-points, 4 steps) to 79 s (4 atoms, 1,440 k-points, 6 steps) on 16 vCPUs, summing to 4.5 min.", "r²SCANh single point, 2 runs (4 atoms, 432 k-points, spin-polarised): 3.2 to 3.7 min each on 32 vCPUs (AMD EPYC).", "r²SCANh single point, 2 runs (1 atom, 12×12×12 k-mesh, spin-polarised): 43 to 71 s each on 16 vCPUs (AMD EPYC).", "PBEsol+U single point, 4 runs (spin-polarised): from 1 s (1 atom, 4×4×4 k-mesh) to 4 s (4 atoms, 16 k-points) on 4 vCPUs (AMD EPYC), summing to 10 s.", "PBEsol+U search for the lowest filling of the orbitals, 2 runs (spin-polarised, light settings): 2 s (1 atom, 4×4×4 k-mesh) and 6 s (4 atoms, 16 k-points) on 4 vCPUs (AMD EPYC).", "r²SCANh relaxation (4 atoms, 432 k-points, spin-polarised, 5 steps): 16 min on 32 vCPUs (AMD EPYC).", "r²SCANh relaxation (1 atom, 12×12×12 k-mesh, spin-polarised, 7 steps): 4.9 min on 16 vCPUs (AMD EPYC).", "r²SCANh relaxation, with its SCF unconverged (1 atom, 12×12×12 k-mesh, spin-polarised): 12 s on 16 vCPUs (AMD EPYC).", "Together these used 16 vCPU-hours."]}}